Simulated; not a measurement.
{"formula": "Bi12GeO20", "space_group": "I23", "property": "point defect", "of": {"defect": "F on O's site", "site": ["O", "8c", 0.3049, 0.3049, 0.3049]}, "method": {"name": "r²SCAN supercell at one k-point, searched from several starting structures in PBEsol, corrected for its size, and set against HSE06's band edges", "program": "VASP 6.6.1, with our DFT code for the band edges and the permittivity, and pydefect 0.10.1 for the correction", "known_error": "Twenty donors' levels were 0.15 eV from measured ones on average, but the seven deeper than 0.1 eV were 0.4 off and the worst 1.4; formation energies were 0.5 eV off for Schottky and Frenkel pairs, nearly all in halides, and a like calculation of neutral oxygen vacancies was 0.8 eV off."}, "notes": ["Only the nearest neighbours are listed, so longer bonds may be left out. In such a compound of Bi, HSE06's gap may be too wide as well as too narrow, and the levels' depths err with it. The edges' error also passes into the formation energies of charged states, and of those with a shallow or localised carrier.", "The remaining notes are on the crystal's structure and ground state.", "With spin–orbit coupling a gap in r²SCAN is usually too narrow, so it needn't be nearer the real one than the gap without."], "caution": "The crystal's structure or ground state is in some doubt; see the notes after the results.", "structure": {"cell": {"a": 10.191}, "sites": [["Bi", "24f", 0.0165, 0.1762, 0.6813], ["Ge", "2a", 0, 0, 0], ["O", "8c", 0.1004, 0.1004, 0.1004], ["O", "8c", 0.3049, 0.3049, 0.3049], ["O", "24f", 0.0127, 0.3663, 0.2514]], "relaxed_in": "r²SCAN", "starting_structure": "a measured one from the Crystallography Open Database"}, "values": {"host_band_gap_eV": 3.62, "stable_charges": [1, -1], "transition_levels": [{"charges": "+1/-1", "above_valence_band_eV": 3.32, "below_conduction_band_eV": 0.3}], "formation_energy_with_fermi_level_at_valence_band_top_eV": {"+1": -1.96, "-1": 4.69}, "formation_energy_with_fermi_level_in_mid_gap_eV": -0.15, "growth_for_these_energies": {"favours_the_defect": "most", "chemical_potentials_from_elements_at_0_K_eV": {"F": -3.65, "O": -2.18}, "in_equilibrium_with": ["elemental Bi", "solid Bi₄Ge₃O₁₂ from the Materials Project", "solid BiOF from the Materials Project"]}}, "ground_state": {"method": "r²SCAN", "program": "our DFT code", "energy_above_hull_meV_per_atom": 0, "magnetic_order": "none"}, "notes_on_the_results": {"notes": ["Charges from +1 to −1 were calculated, in a supercell of 66 atoms whose images lie 10.2 Å apart. There, at one mean-value k-point, away from Γ, VASP relaxed eleven defect structures with PBEsol, and then, with r²SCAN, the best at each charge that the defect held. A relaxation stops, often at its first step in the second functional, once it is predicted to gain under 4 meV more in the first or 8 meV in the second, and that gain is counted. One that runs out of steps may have up to 50 meV left. The size correction (after Kumagai and Oba) uses a static permittivity of 37. Of three sites it is on the one that is lowest at a charge of +1, by 0.10 and 0.31 eV in PBEsol. Its other charges were started only there, and on another site its levels may differ.", "Aligned by the mean electrostatic potential, HSE06's valence-band top lies 0.51 eV below r²SCAN's, and its conduction-band bottom 0.20 eV above r²SCAN's, whose gap is 2.91 eV with the supercell's settings. These values leave out spin–orbit coupling, which narrows the ground state's gap by 0.32 eV. Unless it is said below, a deep level stays put while those edges move, so its depth changes by that edge's shift.", "The level (+1/−1) takes more than one electron at once (negative U), and there the charge 0 lies 0.29 eV higher by a hydrogen-like estimate.", "At a charge of +1, it has 3 Bi at 2.44 Å and 3 O at 2.81 Å, where O had 3 Bi at 2.22 Å and 3 O at 2.80 Å. At a charge of −1, it has 6 O at 2.51 to 2.96 Å and 6 Bi at 2.56 to 2.75 Å, where O had 3 Bi at 2.22 Å and 2 O at 2.80 Å, and lies 1.3 Å off the site.", "F₂ and O₂ are taken as no richer than at 1000 K and 1 bar, and all else is at 0 K. With the Fermi level less than 1.96 eV above the valence-band top its energy is below zero, so it would form until it had pushed the Fermi level back.", "The remaining notes are on the crystal's structure and ground state.", "The ground state's band edges weren't searched for again with spin–orbit coupling, so its gap with that may be too wide.", "Without spin–orbit coupling, a wide gap in r²SCAN of an oxide of Bi is typically within about 10% of the measured edge of absorption."]}, "run_times": {"this_property": ["Our DFT code, r²SCAN single point (33 atoms, 5×5×5 k-mesh): 55 s on 4 vCPUs (Intel Xeon 6975P-C).", "Our DFT code, HSE06 single point with band energies (33 atoms, 3×3×3 k-mesh, bands at 2 k-points): 2.7 min on 16 vCPUs (Intel Xeon).", "Our DFT code, r²SCAN single point with band energies (33 atoms, 32 k-points, bands at 4 k-points): 27 s on 4 vCPUs (AMD EPYC).", "Our DFT code, r²SCAN DFPT Γ-point phonons, permittivity and Born charges with their ground state (33 atoms, 3×3×3 k-mesh, further k-points of its own for the field's response): 2.0 min on 16 vCPUs (AMD EPYC).", "pydefect, finite-size charge corrections, 13 runs: 2 to 3 s each on 4 vCPUs (AMD EPYC), summing to 32 s.", "Its runs, timed or not, include those on the perfect crystal, and any on an element, but not those behind its hull of competing phases."]}}